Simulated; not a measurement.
{"formula": "PbNi3(P2O7)2", "space_group": "P2_1/c", "property": "electric field gradients and quadrupole couplings", "method": {"name": "r²SCAN+U (U = 2.4 eV on Ni)", "program": "our DFT code", "known_error": "In our tests on 74 crystals, none a known magnet or with a U, 83 quadrupole couplings lay typically 10% from the measured ones, but small ones can be far off, and in four salts with nearly degenerate d orbitals Fe's Mössbauer splittings were mostly 1.6 to 3 times too large."}, "notes": ["The gradients are for atoms at rest. Vzz is the tensor's principal value of largest size. A coupling is the size of eQVzz/h, for the isotope's tabulated quadrupole moment Q (Stone, IAEA, INDC(NDS)-0833, 2021). A site's number counts its element's sites in the structure's order.", "Spin–orbit coupling is left out, which can move the gradients at and beside Pb. In our tests it moved some heavy elements' by next to nothing, and Bi's in Bi₂Se₃ by over half.", "We haven't compared a gradient at Pb with measurement, so the known error doesn't cover it.", "The gradients are those of the magnetic state, whose order, uneven filling of the orbitals or slight distortion can give a site a gradient or an asymmetry that the structure's symmetry forbids. Where it makes a site's atoms differ, the largest is given. An NQR line leaves out the hyperfine field of that order, which would split it.", "The remaining notes are on the crystal's structure and ground state.", "In our tests on oxides of divalent Mn or Ni, the gap in r²SCAN with a U was mostly too narrow, by up to 1.8 eV.", "r²SCAN+U can choose the wrong magnetic order, or give one to a crystal that really has none."], "caution": "Some of these results are doubtful; see the notes after them.", "structure": {"cell": {"a": 7.443, "b": 7.697, "c": 9.482, "beta": 112.26}, "sites": [["Pb", "2a", 0, 0, 0], ["Ni", "2b", 0.5, 0, 0], ["Ni", "4e", 0.3169, 0.1257, 0.4744], ["P", "4e", 0.1038, 0.0582, 0.7001], ["P", "4e", 0.3892, 0.7032, 0.1942], ["O", "4e", 0.1011, 0.5227, 0.8101], ["O", "4e", 0.1269, 0.1776, 0.5814], ["O", "4e", 0.1815, 0.6297, 0.178], ["O", "4e", 0.2333, 0.1187, 0.8631], ["O", "4e", 0.3478, 0.624, 0.6121], ["O", "4e", 0.4736, 0.5745, 0.1135], ["O", "4e", 0.5016, 0.2101, 0.1338]], "relaxed_in": "r²SCAN+U (U = 2.4 eV on Ni)", "starting_structure": "a calculated one from the Materials Project"}, "values": {"sites": {"Pb": {"Vzz_1e21_V_per_m2": -8.56, "asymmetry": 0.58}, "Ni1": {"Vzz_1e21_V_per_m2": 3.67, "asymmetry": 0.03, "isotope": "61Ni", "quadrupole_coupling_size_MHz": 14.4, "highest_NQR_line_MHz": 7.18}, "Ni2": {"Vzz_1e21_V_per_m2": 3.23, "asymmetry": 0.06, "isotope": "61Ni", "quadrupole_coupling_size_MHz": 12.6, "highest_NQR_line_MHz": 6.32}, "P1": {"Vzz_1e21_V_per_m2": 5.79, "asymmetry": 0.56}, "P2": {"Vzz_1e21_V_per_m2": 5.81, "asymmetry": 0.21}, "O1": {"Vzz_1e21_V_per_m2": 8.72, "asymmetry": 0.36, "Vzz_axis": "towards a neighbouring P", "isotope": "17O", "quadrupole_coupling_size_MHz": 5.4, "highest_NQR_line_MHz": 1.58}, "O2": {"Vzz_1e21_V_per_m2": 8.65, "asymmetry": 0.81, "Vzz_axis": "towards a neighbouring P", "isotope": "17O", "quadrupole_coupling_size_MHz": 5.35, "highest_NQR_line_MHz": 1.46}, "O3": {"Vzz_1e21_V_per_m2": 13.3, "asymmetry": 0.48, "Vzz_axis": "at 21° to its shortest bond (to P)", "isotope": "17O", "quadrupole_coupling_size_MHz": 8.2, "highest_NQR_line_MHz": 2.36}, "O4": {"Vzz_1e21_V_per_m2": 8.49, "asymmetry": 0.44, "Vzz_axis": "towards a neighbouring P", "isotope": "17O", "quadrupole_coupling_size_MHz": 5.26, "highest_NQR_line_MHz": 1.52}, "O5": {"Vzz_1e21_V_per_m2": 8.93, "asymmetry": 0.72, "Vzz_axis": "towards a neighbouring P", "isotope": "17O", "quadrupole_coupling_size_MHz": 5.53, "highest_NQR_line_MHz": 1.53}, "O6": {"Vzz_1e21_V_per_m2": -8.98, "asymmetry": 0.92, "Vzz_axis": "at 84° to its shortest bond (to P)", "isotope": "17O", "quadrupole_coupling_size_MHz": 5.56, "highest_NQR_line_MHz": 1.49}, "O7": {"Vzz_1e21_V_per_m2": 9.78, "asymmetry": 0.74, "Vzz_axis": "towards a neighbouring P", "isotope": "17O", "quadrupole_coupling_size_MHz": 6.05, "highest_NQR_line_MHz": 1.67}}}, "ground_state": {"method": "r²SCAN+U", "program": "our DFT code", "energy_above_hull_meV_per_atom": 0, "magnetic_order": "antiferromagnetic"}, "notes_on_the_results": {"notes": ["By Löwdin's projections, O3's p orbital along the axis of Vzz holds 1.49 electrons, and the two across it 1.81 each on average; O6's p orbital along the axis of Vzz holds 1.84 electrons, and the two across it 1.67 each on average; O7's p orbital along the axis of Vzz holds 1.58 electrons, and the two across it 1.80 each on average. These counts move charge from anions to cations, so they compare only between sites with like neighbours, and to about 0.03 electron. In our tests such counts followed large changes of a gradient, but not always those of about 10%.", "The gradient at Ni1 and Ni2 is less sure than the known error says. In our repeats of gradients over 0.3 × 10²¹ V/m² that passed our other checks, our DFT code's and VASP's sizes differed by over a quarter at 17 of 48 sites of Ni and 12 of 44 of Ir, against 4% of all others.", "Where the asymmetry is near 1, Vzz's sign and axis say little."]}, "run_times": {"this_property": ["Our DFT code, r²SCAN+U single point with electric field gradients (44 atoms, 80 k-points, spin-polarised): 2.0 min on 16 vCPUs (AMD EPYC).", "Our DFT code, r²SCAN+U single point (44 atoms, 80 k-points, spin-polarised): 2.5 min on 16 vCPUs (AMD EPYC).", "Together these used 71 vCPU-minutes."]}}